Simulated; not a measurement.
{"formula": "Tl4Pa3SbO12", "space_group": "Im-3m", "property": "band gap", "method": {"name": "HSE06, without phonons or spin–orbit coupling, but for the values that name the coupling", "program": "dft", "known_error": "In our three tests on gaps that end in an empty f level, HSE06 without spin–orbit coupling lay 0 to 1.1 eV above the measured optical gap."}, "notes": ["Whether the gap is direct is left open, since the calculated cell is nearly 4 copies of a smaller one, whose bands it folds together.", "The change that spin–orbit coupling makes to the gap is from HSE06 made self-consistent with it.", "The remaining notes are on the crystal's structure and ground state.", "Few compounds of Pa have been made, so a missing competing phase is likelier than usual."], "structure": {"cell": {"a": 8.587}, "sites": [["Tl", "8c", 0.25, 0.25, 0.25], ["Pa", "6b", 0, 0.5, 0.5], ["Sb", "2a", 0, 0, 0], ["O", "12d", 0.25, 0, 0.5], ["O", "12e", 0.2378, 0, 0]], "relaxed_in": "r²SCAN", "starting_structure": "a calculated one from the Alexandria database"}, "values": {"band_gap_eV": 3.55, "gap_type": null, "least_direct_gap_eV": null, "band_gap_with_spin_orbit_eV": 3.39}, "ground_state": {"method": "r²SCAN", "program": "dft", "energy_above_hull_meV_per_atom": 34, "band_gap_eV": 2.44, "band_gap_with_spin_orbit_eV": 2.27, "magnetic_order": "none"}, "run_times": {"this_property": ["HSE06 single point with band energies, 2 runs (20 atoms, 3×3×3 k-mesh): 37 s (bands at 3 k-points) and 60 s (bands at 2 k-points) on 16 vCPUs.", "HSE06+SOC single point with band energies (20 atoms, 3×3×3 k-mesh, bands at 2 k-points): 2.6 min on 32 vCPUs (Intel Xeon).", "Together these used 1.8 vCPU-hours."]}}